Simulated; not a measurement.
{"formula": "InVI4", "space_group": "C2/m", "property": "electric field gradients and quadrupole couplings", "method": {"name": "r²SCAN+U+rVV10 (U = 1 eV on V)", "program": "dft", "known_error": "In our tests on 74 crystals, none a known magnet or with a U, 83 quadrupole couplings lay typically 10% from the measured ones, but small ones can be far off, and in four salts with nearly degenerate d orbitals Fe's Mössbauer splittings were mostly 1.6 to 3 times too large."}, "notes": ["The gradients are for atoms at rest. Vzz is the tensor's principal value of largest size. A coupling is the size of eQVzz/h, for the isotope's tabulated quadrupole moment Q (Stone, IAEA, INDC(NDS)-0833, 2021). A site's number counts its element's sites in the structure's order.", "Spin–orbit coupling is left out, which can move the gradients at and beside In and I. In our tests it moved some heavy elements' by next to nothing, and Bi's in Bi₂Se₃ by over half.", "The gradients are those of the magnetic state, whose order, uneven filling of the orbitals or slight distortion can give a site a gradient or an asymmetry that the structure's symmetry forbids. Where it makes a site's atoms differ, the largest is given. An NQR line leaves out the hyperfine field of that order, which would split it.", "The remaining notes are on the crystal's structure and ground state.", "r²SCAN+U+rVV10 can choose the wrong magnetic order, or give one to a crystal that really has none."], "caution": "Some of these results are doubtful; see the notes after them.", "structure": {"cell": {"a": 13.762, "b": 4.169, "c": 7.576, "beta": 101}, "sites": [["In", "2a", 0, 0, 0], ["V", "2d", 0, 0.5, 0.5], ["I", "4i", 0.1196, 0, 0.3912], ["I", "4i", 0.372, 0, 0.1566]], "relaxed_in": "r²SCAN+U+rVV10 (U = 1 eV on V)", "starting_structure": "a calculated one from the Alexandria database"}, "values": {"sites": {"In": {"Vzz_1e21_V_per_m2": -2.29, "asymmetry": 0.42, "isotope": "115In", "quadrupole_coupling_size_MHz": 42.7, "highest_NQR_line_MHz": 7.01}, "V": {"Vzz_1e21_V_per_m2": 0.46, "asymmetry": 0.04, "isotope": "51V", "quadrupole_coupling_size_MHz": 0.581, "highest_NQR_line_MHz": 0.124}, "I1": {"Vzz_1e21_V_per_m2": -10.1, "asymmetry": 0.39, "Vzz_axis": "at 53° to its shortest bond (to V)", "isotope": "127I", "quadrupole_coupling_size_MHz": 169, "highest_NQR_line_MHz": 49.2}, "I2": {"Vzz_1e21_V_per_m2": 14.2, "asymmetry": 0.17, "Vzz_axis": "at 62° to its shortest bond (to V)", "isotope": "127I", "quadrupole_coupling_size_MHz": 236, "highest_NQR_line_MHz": 70.4}}}, "ground_state": {"method": "r²SCAN+U+rVV10", "program": "dft", "energy_above_hull_meV_per_atom": 52, "magnetic_order": "ferromagnetic", "kind_of_order_is_decided_in_this_method": false}, "notes_on_the_results": {"notes": ["By Löwdin's projections, I1's p orbital along the axis of Vzz holds 1.82 electrons, and the two across it 1.74 each on average; I2's p orbital along the axis of Vzz holds 1.68 electrons, and the two across it 1.77 each on average. These counts move charge from anions to cations, so they compare only between sites with like neighbours, and to about 0.03 electron. In our tests an imbalance of under 0.2 electron followed the gradient poorly.", "At In and V, a coarser mesh of k-points may change the gradient by up to a quarter, or by 0.04 × 10²¹ V/m² where it is small.", "The remaining notes are on the crystal's structure and ground state.", "The magnetic order is undecided, since the lowest states are too close to rank with confidence.", "The electrons with a U may settle in several states, and this is the lowest that a search found in this cell.", "The crystal comes out as a metal with its U, which suits insulators: a U favours moments, and an order of charges or orbitals that would open a gap can be missed."]}, "run_times": {"this_property": ["r²SCAN+U+rVV10 single point with electric field gradients, 2 runs (6 atoms, spin-polarised): 92 s (972 k-points) and 2.8 min (2,000 k-points) on 16 vCPUs (Intel Xeon).", "r²SCAN+U+rVV10 single point (6 atoms, 432 k-points, spin-polarised): 25 s on 16 vCPUs (AMD EPYC).", "Together these used 76 vCPU-minutes."]}}